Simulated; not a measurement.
{"formula": "Hf2Ta2Rh", "space_group": "I4/mmm", "property": "plasma frequency and Fermi velocity", "method": {"name": "r²SCAN", "program": "The DFT code and BoltzTraP2 26.3.1", "known_error": "In our tests on 28 metals, its plasma frequencies missed the measured ones by 13% in the median and were mostly too high, most of all in the magnets Fe and FeSn, at 1.7 and 2.6 times the measured."}, "notes": ["BoltzTraP2 interpolated the bands from 528 irreducible k-points. The sums over the Fermi surface are at 300 K, without spin–orbit coupling. The plasma frequency is Drude's, unscreened. All electrons are taken to have one mean free path λ, which isn't calculated. Correlations that make electrons heavier are left out."], "structure": {"cell": {"a": 3.313, "c": 16.685}, "sites": [["Hf", "4e", 0, 0, 0.4035], ["Ta", "4e", 0, 0, 0.2043], ["Rh", "2a", 0, 0, 0]], "relaxed_in": "r²SCAN", "starting_structure": "a calculated one from the Alexandria database"}, "values": {"plasma_frequency_eV": 4.71, "rms_fermi_velocity_1e5_m_per_s": 4.02, "resistivity_times_mean_free_path_1e-16_ohm_m2": 9.55, "lowest_plasma_frequency_eV": 2.83, "highest_plasma_frequency_eV": 5.4, "resistivity_times_mean_free_path_along_best_axis_1e-16_ohm_m2": 7.35, "resistivity_times_mean_free_path_along_worst_axis_1e-16_ohm_m2": 23.8}, "ground_state": {"method": "r²SCAN", "program": "dft", "energy_above_hull_meV_per_atom": 18, "magnetic_order": "none"}, "notes_on_the_results": {"notes": ["The plasma frequency is 5.40 eV in the ab plane and 2.83 along c, with a root mean square of 4.71. On their own k-mesh, these sums have 0.96 states per eV and atom at the Fermi level.", "The resistivity times λ is 7.35 × 10⁻¹⁶ Ω m² in the ab plane and 23.8 along c, with a harmonic mean of 9.55."]}, "run_times": {"this_property": ["r²SCAN single point with band energies, 4 runs (5 atoms, 576 k-points): from 14 s (bands at 87 k-points) to 22 s (bands at 320 k-points) on 4 vCPUs (AMD EPYC), summing to 77 s.", "r²SCAN single point with band energies (5 atoms, 576 k-points, bands at 528 k-points): 8 s on 16 vCPUs (AMD EPYC).", "BoltzTraP2, band interpolation and Boltzmann transport, 3 runs (5 atoms, 6 bands): from 4 s (218 irreducible k-points) to 5 s (528 irreducible k-points) on 4 vCPUs (Intel Xeon), summing to 14 s.", "Together these used 8.2 vCPU-minutes."]}}